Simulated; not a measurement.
{"formula": "TiRhAs", "space_group": "F-43m", "property": "band gap under pressure", "method": {"name": "r²SCAN, from cells of slightly less and more volume with the shape and atoms relaxed, at 0 K", "program": "dft", "known_error": "In our tests of r²SCAN on nine mostly stiff crystals without moments, the gap's dE/d ln V was on average 1.0 eV from the measured one and its dE/dP 7 meV per GPa, though a soft crystal's error per GPa can be many times that."}, "caution": "Some of these results are doubtful; see the notes after them.", "structure": {"cell": {"a": 5.856}, "sites": [["Ti", "4a", 0, 0, 0], ["Rh", "4c", 0.25, 0.25, 0.25], ["As", "4b", 0.5, 0.5, 0.5]], "relaxed_in": "r²SCAN", "starting_structure": "a calculated one from the Open Quantum Materials Database"}, "values": {"gap_slope_with_pressure_meV_per_GPa": 2.1, "gap_slope_with_log_volume_eV": -0.36, "least_direct_gap_slope_with_log_volume_eV": -5.93, "hydrostatic_bulk_modulus_GPa": 171}, "ground_state": {"method": "r²SCAN", "program": "dft", "energy_above_hull_meV_per_atom": 0, "band_gap_eV": 1.04, "magnetic_order": "none"}, "notes_on_the_results": {"notes": ["With 2% less and more volume (steps of 0.02 in ln V), and the shape and atoms relaxed, the pressure changes by +3.57 and −3.25 GPa, which is a bulk modulus of 171 GPa.", "The r²SCAN gap changes by +7 meV when squeezed and by −8 meV when stretched, so dE/d ln V is −0.36 eV and dE/dP is 2.1 meV per GPa.", "The least direct gap changes by +118 meV when squeezed and by −119 meV when stretched, so its dE/d ln V is −5.93 eV and its dE/dP is 34.8 meV per GPa.", "A slope of under 1 eV in the volume is within the method's error, so even its sign is unsure.", "The remaining notes are on the crystal's structure and ground state.", "At its size, the gap in r²SCAN is typically 20 to 40% too narrow, by our tests, and can be under half the real one."]}, "run_times": {"this_property": ["r²SCAN relaxation in a fixed cell, 3 runs (3 atoms, 9×9×9 k-mesh, 1 step): 6 to 7 s each on 4 vCPUs (AMD EPYC), summing to 19 s.", "r²SCAN single point with band energies, 3 runs (3 atoms, 6×6×6 k-mesh, bands at 34 k-points): 4 to 6 s each on 4 vCPUs (AMD EPYC), summing to 15 s.", "Together these used 2.3 vCPU-minutes."]}}